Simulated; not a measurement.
{"property": "adsorption energy", "adsorbate": "PCl3", "adsorbate_name": "phosphorus trichloride", "adsorbate_formula": "Cl3P", "surface": "Ru(0001), with a full layer of H in fcc hollows", "series": ["Adsorption of the compounds MCl3 on Ru(0001), with a full layer of H in fcc hollows, changing the central atom M", "Adsorption of PCl3 on Ru(0001), changing how the surface is ended"], "definition": "The energy of the slab with one adsorbate, less those of the relaxed clean slab and the free adsorbate, so that a negative one means binding. It has no zero-point, thermal or spin–orbit term.", "method": "Plane-wave PAW DFT, with a dipole correction and Gaussian smearing of 0.2 eV, extrapolated to none. r²SCAN+rVV10 relaxed the slabs at a cutoff of 570 eV with a shifted 2×2 mesh, and their energies are single points with a shifted 3×3 mesh. rev-vdW-DF2 and vdW-DF2 each relaxed the lowest structure and its references again, with no search of its own (so a looser form may be lower in it) and with the slab scaled to its own lattice, at 510 eV (570 for vdW-DF2). The free adsorbate is in a box, at Γ with 0.01 eV of smearing. The DFT code's cutoffs are the middle of a smooth edge, and its single points have its search for lower electronic states. The slab's runs have no spin.", "slab": "The slab was cut from the bulk crystal, with 4 atomic layers. The lowest 2 are held at the bulk's places. Its cell has 64 Ru and 16 H, and one adsorbate on one side, which is 0.99 per nm².", "search": "The learned potential PET-MAD with D3 and another learned potential proposed poses from 208 starts and 48 further moves. DFT took a few steps in 10 trials, and went on to relax 2. The search was for the whole molecule, and didn't look for its reactions, whose products may lie much lower. Starts were put in contact, so a barrier may lie between the gas and a structure here.", "known_errors": "This sort of face wasn't checked against measurements. On others r²SCAN+rVV10 mostly bound small adsorbates too strongly, with mean errors of 23% for atoms, radicals and CO on bare metals, 31% for other molecules there and 41% on bare conducting compounds. Against the RPA on its own structures, on Cu, Ru, Mo and TiN, r²SCAN+rVV10 bound molecules more strongly by 0.42 eV on average (44%, in 38 cases), and atoms and radicals by 0.45 eV (12%, in 17). rev-vdW-DF2 did so by 21% and 13%. In 70 random cases, two searches that were at least as thorough as this one differed by over 0.05 eV in five (by up to 1.2 eV, or about 50%), and in a sixth only one of them found a minimum with the molecule whole. So a lower structure is missed in a few per cent or more. In 25 cases, 1.3 to 2 times the area moved the energy by 0.02 eV on average (1%), and 0.19 at most. On ten metallic faces two more held layers moved CO's and O's energies by 0.06 eV on average (2%), and by 0.13 at most.", "adsorption_energy_eV": {"r²SCAN+rVV10": -0.8, "rev-vdW-DF2": -0.57, "vdW-DF2": -0.15}, "agreement": "The 3 functionals agree on the sign. They span 0.65 eV, or 81% of r²SCAN+rVV10's value.", "in_r²SCAN+rVV10": {"geometry": {"about": "A bond here is a distance within 0.4 Å of the sum of two covalent radii, or 0.3 Å with H.", "binding": "Its P is bonded to 1 Ru of the surface.", "bonds_to_the_surface": {"adsorbate P (which had bonds to 3 Cl) to surface Ru (which had 3 H among its neighbours)": {"ang": [2.23], "bond_index_ICOBI": [0.7]}}, "height_of_its_lowest_P_over_the_outermost_Ru_ang": 2.66, "its_most_changed_bonds_free_and_adsorbed_ang": {"P–Cl": [[2.056, 2.041], [2.055, 2.041], [2.055, 2.042]]}, "angles_free_and_adsorbed_deg": {"at its bonded P": [[100.6, 100.6, 100.7], [99.9, 100.0, 100.0]]}, "largest_move_in_the_slab_but_for_H_ang": {"Ru": 0.46}, "shortest_distance_to_its_periodic_images_ang": 7.66}, "parts_of_the_energy_eV": {"straining_the_slab": 0.89, "straining_the_adsorbate": 0.01, "joining_the_two_in_those_shapes": -1.7}, "rVV10's_term_within_the_whole_eV": -0.45, "bader_charges_e": {"net_on_the_adsorbate's_atoms": 0.08, "at_its_closest_bonds_before_and_after": {"adsorbate P (which had bonds to 3 Cl)": [1.64, 1.75], "surface Ru (which had 3 H among its neighbours)": [0.21, 0.21]}}, "dipole_of_the_free_adsorbate_debye": 0.48, "work_function_clean_and_covered_eV": [5.08, 4.85], "d_band_centre_of_the_clean_site_from_the_fermi_level_eV": {"Ru": -1.82}, "vibrations": {"about": "Harmonic and unscaled. The slab is fixed but for atoms bonded to the adsorbate (unless 6.5 or more times as heavy as their partner), so some modes are partly the slab's. The zero-point change is with all of it fixed. The adsorbed list has only modes with over 12% of their kinetic energy on the adsorbate. Modes against the surface are rough, and those under 100 cm⁻¹ aren't listed.", "free_per_cm": [505, 486, 486, 255, 183, 183], "adsorbed_per_cm": [506, 494, 494, 302, 226, 226, 198, 197, 180, 135, 135], "change_of_zero_point_energy_on_adsorption_eV": 0.04}, "structure": {"about": "In Å, from the slab's nearest atom, with z along the outward normal.", "cell_ang": [[10.788, 0.0, 0.0], [-5.394, 9.343, 0.0], [0.0, 0.0, 28.0]], "adsorbate": ["P -0.01 0.00 2.23", "Cl 0.00 -1.80 3.18", "Cl -1.58 0.90 3.18", "Cl 1.55 0.92 3.18"], "nearest_atoms_of_the_slab": ["Ru 0.00 0.00 0.00", "H 1.48 -0.85 0.60", "H 0.00 1.72 0.60", "H -1.49 -0.85 0.60", "H -2.71 1.57 0.55", "H 0.00 -3.13 0.55", "H 2.71 1.57 0.55", "Ru -1.36 2.36 -0.47", "Ru -2.72 -0.01 -0.47", "Ru 1.35 2.36 -0.47", "Ru -1.36 -2.35 -0.47", "Ru 1.36 -2.35 -0.48", "Ru 2.71 0.00 -0.48"]}}, "as_the_other_functionals_relaxed_it": {"rev-vdW-DF2": {"lattice_longer_by_percent": 0.5, "bond_from_its_P_to_Ru_ang": 2.28}, "vdW-DF2": {"lattice_longer_by_percent": 3.6, "bond_from_its_P_to_Ru_ang": 2.33}}, "orbital_levels_from_the_vacuum_eV": {"about": "An empty level within 1.2 eV of the vacuum is left out.", "r²SCAN+rVV10": {"free_adsorbate": {"highest_filled": -7.31, "lowest_empty": -2.1}}}, "runs_below": "They are those on the slab with its adsorbate, and any that ran out of memory. The references' had like inputs, and are left out with their warnings. The first steps were stopped after six on purpose, which the DFT code can call a failure.", "run_times": ["relaxations with a learned potential, and not DFT (84 atoms): 11 s on one shared H100.", "search for poses with the learned potential PET-MAD-S 1.6.0 and D3 (84 atoms): 772 s on 16 vCPUs (AMD EPYC).", "r²SCAN+rVV10 first steps from several poses in the DFT code, 3 runs (84 atoms): 539 to 893 s each on 8 vCPUs (AMD EPYC, Intel Xeon).", "r²SCAN+rVV10 relaxation (84 atoms): 461 s on 8 vCPUs (AMD EPYC).", "r²SCAN+rVV10 forces at displaced structures, for vibrations, in the DFT code (84 atoms): 3,450 s on 8 vCPUs (Intel Xeon).", "r²SCAN+rVV10 single point (84 atoms): 822 s on 8 vCPUs (Intel Xeon).", "rev-vdW-DF2 relaxation (84 atoms): 148 s on 8 vCPUs (Intel Xeon).", "rev-vdW-DF2 single point (84 atoms): 316 s on 8 vCPUs (Intel Xeon).", "vdW-DF2 relaxation (84 atoms): 123 s on 8 vCPUs (AMD EPYC).", "vdW-DF2 single point (84 atoms): 148 s on 8 vCPUs (Intel Xeon)."]}